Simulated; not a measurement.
{"formula": "Cs2BaOsO6", "space_group": "Fm-3m", "property": "relaxed structure and formation energy", "method": {"name": "r²SCAN", "program": "dft", "known_error": "On oxides and halides in our tests, it missed measured formation enthalpies by 0.07 eV per atom and volumes by 1% on average. Its competing phases and elements may have used any of our builds. Put on one zero, their energies agreed within 0.13 meV per atom in nine of ten, but about one magnetic run in fifty ended in another state."}, "notes": ["A learned potential took the relaxation's first steps, and DFT finished it. No distortion of lower symmetry was looked for, except any that an order of spins or orbitals brings, so the crystal may be unstable against one.", "The values with spin–orbit coupling rest on a further run, with no atom moved. All the others leave it out.", "The hull is built from a list of measured and predicted phases of these elements, in the same method. Most of those were relaxed by a learned potential and then loosely by DFT, which in a few left the potential's cell as it was.", "In our tests the cohesive energies of 22 transition metals missed by 0.4 eV per atom on average, and a compound carries its elements' errors in proportion.", "The formation energy is relative to bcc Cs, bcc Ba, hcp Os and O₂ molecules.", "Our list of phases has no other structure of this formula, so none was compared.", "The gap in r²SCAN is typically 20 to 30% too narrow, by our tests."], "values": {"formation_energy_eV_per_atom": -1.822, "energy_above_hull_meV_per_atom": 0, "cohesive_energy_eV_per_atom": 4.68, "band_gap_eV": 1.42, "gap_is_direct": false, "least_direct_gap_eV": 1.44, "density_g_per_cm3": 6.26, "volume_Å3_per_atom": 18.28, "magnetic_order": "none", "formation_energy_with_spin_orbit_eV_per_atom": -1.822, "band_gap_with_spin_orbit_eV": 1.37, "least_direct_gap_with_spin_orbit_eV": 1.39, "dimensions_of_bonding": 3, "is_polar": false, "nearest_neighbours_Å": {"Os–O": 1.85, "Ba–O": 2.65, "Cs–O": 3.21}, "neighbours": {"Cs": "12 O at 3.21 Å [distorted CsO₁₂ cuboctahedron]", "Ba": "6 O at 2.65 Å [BaO₆ octahedron]", "Os": "6 O at 1.85 Å [OsO₆ octahedron]", "O": "1 Os at 1.85 Å, 1 Ba at 2.65 Å and 4 Cs at 3.21 Å"}, "shortest_distances_of_other_pairs_Å": {"Cs–Ba": 3.9, "Cs–Os": 3.9}, "lowest_mixture_of_other_formulas": [{"formula": "Cs4OsO6", "space_group": "R-3c", "share_of_atoms": 0.55, "formation_energy_eV_per_atom": -1.541, "structure_is_from": "Alexandria"}, {"formula": "Ba2OsO6", "space_group": "P-3m1", "share_of_atoms": 0.45, "formation_energy_eV_per_atom": -2.123, "structure_is_from": "our own calculations"}], "energy_above_that_mixture_meV_per_atom": -19}, "structure": {"cell": {"a": 9.008}, "sites": [["Cs", "8c", 0.25, 0.25, 0.25], ["Ba", "4a", 0, 0, 0], ["Os", "4b", 0.5, 0.5, 0.5], ["O", "24e", 0.2943, 0, 0]], "relaxed_in": "r²SCAN", "before_relaxation": {"source": "a guess, made by putting other elements into another crystal's structure, and relaxing or resizing it with learned potentials", "space_group": "Fm-3m", "cell": {"a": 9.032}, "sites": [["Cs", "8c", 0.25, 0.25, 0.25], ["Ba", "4a", 0, 0, 0], ["Os", "4b", 0.5, 0.5, 0.5], ["O", "24e", 0.2949, 0, 0]]}}, "notes_on_the_results": {"notes": ["Through its 6 O, Ba shares corners with 6 Os. Through its 6 O, Os shares corners with 6 Ba. That count leaves out Cs.", "The relaxed crystal is itself among the listed phases, one built by analogy with a form of Rb₂BaOsO₆.", "No moments survive from a start with parallel spins.", "The band gap is indirect, from Γ to X. The least direct gap lies at X."]}, "run_times": {"relaxation_and_ground_state": ["The learned potential PET-MAD, first guess at the structure, which DFT may not use (10 atoms): 14 s on 4 vCPUs (AMD EPYC).", "r²SCAN single point, 3 runs (10 atoms): from 6 s (3×3×3 k-mesh) to 11 s (6×6×6 k-mesh) on 4 vCPUs (Intel Xeon), summing to 24 s.", "r²SCAN relaxation (10 atoms, 4×4×4 k-mesh, 5 steps): 8 s on 4 vCPUs (Intel Xeon).", "r²SCAN single point with band energies, 3 runs (10 atoms, 4×4×4 k-mesh): from 7 s (bands at 12 k-points) to 9 s (bands at 11 k-points) on 4 vCPUs (Intel Xeon), summing to 24 s.", "r²SCAN+SOC single point with band energies (10 atoms, 3×3×3 k-mesh, bands at 9 k-points): 14 s on 4 vCPUs (Intel Xeon).", "Together these used 5.6 vCPU-minutes."]}}